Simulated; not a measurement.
{"formula": "Fe7Zn", "space_group": "I4/mmm", "property": "magnetic moments under pressure", "method": {"name": "r²SCAN, from cells of slightly less and more volume with the shape and atoms relaxed, at 0 K", "program": "dft", "known_error": "In our tests of r²SCAN on three strongly magnetic metals, the net moment's fall with pressure was within 12% of the measured one in two of them, but three times too small in YFe₂, and in 29 crystals whose d ln m/d ln V was 1 or more, another meta-GGA found no magnetic order in half, and typically differed by a factor of two in the rest."}, "notes": ["The remaining notes are on the crystal's structure and ground state.", "r²SCAN puts the magnetic metals Cr, Fe and Co too low in energy beside many of their compounds, so one that has been made can seem unstable, most of all where that element is among its competing phases.", "r²SCAN can give a metal moments that are too large, or that the real one lacks, and can choose the wrong order."], "values": {"log_moment_slope_with_log_volume": 0.57, "hydrostatic_bulk_modulus_GPa": 167}, "structure": {"cell": {"a": 4.057, "c": 11.558}, "sites": [["Fe", "2a", 0, 0, 0], ["Fe", "4e", 0, 0, 0.2491], ["Fe", "8g", 0, 0.5, 0.1269], ["Zn", "2b", 0, 0, 0.5]], "relaxed_in": "r²SCAN", "starting_structure": "a calculated one from the Alexandria database"}, "ground_state": {"method": "r²SCAN", "program": "dft", "energy_above_hull_meV_per_atom": 18, "magnetic_order": "ferromagnetic"}, "notes_on_the_results": {"notes": ["With 2% less and more volume (steps of 0.02 in ln V), and the shape and atoms relaxed, in the same magnetic order, the pressure changes by +3.57 and −3.13 GPa, which is a bulk modulus of 167 GPa. Each 1% of volume changes a by 0.32% and c by 0.35%.", "The integral of the spin density's size, which is 2.58 μB per atom, changes by −1.08% when squeezed and by +1.19% when stretched, so d ln m/d ln V is 0.57. The net moment changes by −0.153 and +0.185 μB per formula unit."]}, "run_times": {"this_property": ["r²SCAN relaxation in a fixed cell, 7 runs (8 atoms, 864 k-points, spin-polarised, 3 steps): 11 to 24 s each on 16 vCPUs (AMD EPYC), summing to 1.8 min."]}}